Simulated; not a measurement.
{"formula": "ZnFe2(AsO4)2(OH)2", "space_group": "P2_1/c", "property": "electronic permittivity and Born charges", "method": {"name": "HSE06 perturbation theory, with the ions held, on the structure from r²SCAN+U (U = 2.5 eV on Fe), in its magnetic order", "program": "dft", "known_error": "In our tests of HSE06 on 15 magnetic insulators, beside four in which it gave no value or didn't finish, the electronic permittivity was typically 6% from the measured one, and no crystal's mean error was much over 10%, except in two compounds of Eu, whose values were 20 and 51% too high, but no tested crystal was molecular or hydrogen-bonded."}, "notes": ["The indices and the reflectance, at normal incidence, hold well below the gap and above the vibrations, and the polarisability is by Clausius and Mossotti's relation. A single permittivity is a mean over directions, and the single index and the reflectance follow from the mean electronic permittivity. The principal indices are listed lowest first, and the birefringence is their spread.", "Tensors have x along a and y in the plane of a and b, and a Born tensor is that of the atom at its site's listed position, with a row for each direction of the field. An element's sites are numbered in the structure's order.", "The structure's stability wasn't tested in HSE06.", "The remaining notes are on the crystal's structure and ground state.", "In our tests on oxides, the gap in r²SCAN with a U missed measured ones by 0.5 eV on average, and was about as often too wide as too narrow.", "r²SCAN+U can choose the wrong magnetic order, or give one to a crystal that really has none."], "structure": {"cell": {"a": 6.67, "b": 7.648, "c": 9.798, "beta": 131.22}, "sites": [["Zn", "2a", 0, 0, 0], ["Fe", "4e", 0.4664, 0.1351, 0.738], ["H", "4e", 0.3834, 0.1227, 0.0417], ["As", "4e", 0.1064, 0.6244, 0.8652], ["O", "4e", 0.2062, 0.6158, 0.7453], ["O", "4e", 0.2123, 0.0561, 0.4925], ["O", "4e", 0.2293, 0.1346, 0.7893], ["O", "4e", 0.2236, 0.6911, 0.4917], ["O", "4e", 0.3868, 0.1167, 0.1431]], "relaxed_in": "r²SCAN+U (U = 2.5 eV on Fe)", "starting_structure": "a measured one from the Crystallography Open Database"}, "values": {"electronic_permittivity": 3.61, "refractive_index": 1.9, "principal_refractive_indices": [1.878, 1.903, 1.915], "birefringence": 0.037, "reflectance_below_the_gap": 0.096, "electronic_polarisability_Å3_per_formula_unit": 20.9, "electronic_permittivity_tensor": [[3.65, 0, 0.02], [0, 3.53, 0], [0.02, 0, 3.64]], "born_charges_e": [{"site": "Zn", "mean": 2.44, "tensor": [[2.35, 0, -0.03], [-0.18, 2.37, -0.03], [0.21, -0.39, 2.61]]}, {"site": "Fe", "mean": 3.86, "tensor": [[4.1, -0.12, 0.08], [0.05, 3.69, 0.51], [0.29, -0.01, 3.8]]}, {"site": "H", "mean": 0.56, "tensor": [[0.44, 0.01, -0.19], [0, 0.34, 0.03], [-0.23, -0.03, 0.92]]}, {"site": "As", "mean": 4.02, "tensor": [[4.17, -0.16, 0.08], [-0.04, 3.89, 0.08], [-0.37, -0.03, 4.0]]}, {"site": "O1", "mean": -2.03, "tensor": [[-3.02, 0.05, 0.6], [0.04, -1.19, -0.19], [0.7, -0.27, -1.9]]}, {"site": "O2", "mean": -1.89, "tensor": [[-1.18, -0.01, -0.03], [0.02, -1.99, -1.13], [0.02, -0.93, -2.5]]}, {"site": "O3", "mean": -1.95, "tensor": [[-3.04, -0.07, -0.31], [0.02, -1.08, 0], [-0.37, 0.02, -1.73]]}, {"site": "O4", "mean": -2.01, "tensor": [[-1.4, -0.21, -0.13], [-0.24, -2.25, 0.94], [-0.09, 0.73, -2.39]]}, {"site": "O5", "mean": -1.79, "tensor": [[-1.25, -0.07, -0.08], [-0.05, -2.6, -0.17], [-0.05, 0.12, -1.51]]}]}, "measured": ["Measured on ZnFe2(AsO4)2(OH)2 (phase not stated): refractive index 1.94 (at 589 nm, only one index listed)."], "ground_state": {"method": "r²SCAN+U", "program": "dft", "energy_above_hull_meV_per_atom": 0, "magnetic_order": "antiferromagnetic"}, "run_times": {"this_property": ["HSE06 single point (68 atoms, 8 k-points, spin-polarised): 94 s on 16 vCPUs (AMD EPYC).", "HSE06 DFPT permittivity and Born charges with their ground state (68 atoms, 8 k-points, further k-points of its own for the field's response, spin-polarised): 19 min on 32 vCPUs (AMD EPYC).", "Together these used 11 vCPU-hours."]}}